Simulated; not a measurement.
{"formula": "BeAl2SiN4", "space_group": "I-42m", "property": "point defect", "of": {"defect": "Si vacancy"}, "method": {"name": "HSE06 supercell at one k-point, with the atoms held where r²SCAN left them after a search in PBEsol, and corrected for its size", "program": "VASP 6.6.1, with our DFT code for the band gap and the permittivities, and pydefect 0.10.1 for the correction", "known_error": "This sort of defect wasn't checked systematically, but donors' levels deeper than 0.1 eV were 0.3 eV from measured ones on average, and anion vacancies' 0.5 eV; it binds localised holes less deeply than our study in r²SCAN, by up to 2 eV in the widest gaps."}, "notes": ["Charges from +4 to −4 were calculated, in a supercell of 96 atoms whose images lie 9.9 Å apart. There, at one mean-value k-point, away from Γ, VASP relaxed 55 defect structures with PBEsol, and then, with r²SCAN, the best at each charge that the defect held. A relaxation stops, often at its first step in the second functional, once it is predicted to gain under 4 meV more in the first or 8 meV in the second, and that gain is counted. One that runs out of steps may have up to 50 meV left. The size correction (after Kumagai and Oba) uses a static permittivity of 8.1 to 8.8 by axis.", "At a charge of −2 or above, the vacancy's holes can bond the anions around it in many ways. So further starting structures brought those anions together, or moved one towards the empty site. The most promising new structures, if any, were also relaxed in r²SCAN, and count where it finds them clearly lower. A still lower one isn't ruled out.", "The remaining notes are on the crystal's structure and ground state.", "The gap in r²SCAN is typically 20 to 30% too narrow, by our tests."], "caution": "Some of these results are doubtful; see the notes after them.", "structure": {"cell": {"a": 4.22, "c": 8.446}, "sites": [["Be", "2a", 0, 0, 0], ["Al", "4d", 0, 0.5, 0.25], ["Si", "2b", 0, 0, 0.5], ["N", "8i", 0.2435, 0.2435, 0.3831]], "relaxed_in": "r²SCAN", "starting_structure": "a calculated one from the Alexandria database"}, "values": {"host_band_gap_eV": 4.69, "stable_charges": null, "transition_levels": [{"charges": "+4/+3", "above_valence_band_eV": 0.88, "below_conduction_band_eV": 3.8}, {"charges": "+3/+2", "above_valence_band_eV": 1.17, "below_conduction_band_eV": 3.52}, {"charges": "+2/+1", "above_valence_band_eV": 2.07, "below_conduction_band_eV": 2.62}, {"charges": "+1/-1", "above_valence_band_eV": null, "below_conduction_band_eV": null}, {"charges": "-1/-2", "above_valence_band_eV": null, "below_conduction_band_eV": null}, {"charges": "-2/-3", "above_valence_band_eV": null, "below_conduction_band_eV": null}, {"charges": "-3/-4", "above_valence_band_eV": null, "below_conduction_band_eV": null}]}, "ground_state": {"method": "r²SCAN", "program": "our DFT code", "energy_above_hull_meV_per_atom": 50, "magnetic_order": "none"}, "notes_on_the_results": {"notes": ["VASP then ran HSE06 on ten of the defect's structures and on the perfect cell, with the atoms held. Those are the states that were stable in r²SCAN or might become so, and the hybrid hasn't tested any other charge. The valence-band top is the perfect cell's highest level, moved by r²SCAN's step from its k-point to the true top, and the gap of 4.7 eV is HSE06's by our DFT code.", "The study in r²SCAN has these doubts. The closed shell at a charge of 0 came out unstable beside a stable open one, from whose structure it wasn't started. So a lower form or spin of it may have been missed, and its energy and levels aren't settled. With the Fermi level at the conduction-band bottom, Al on Si's site and a distant vacancy of Al together cost 2.9 eV less, so there this vacancy may turn into such a pair. By this method a hole also traps itself in the perfect crystal, by 0.34 eV, so no more than the rest of its depth binds it to the defect. The hybrid ran only on its structures, so a level beside a charge of 0 isn't settled here either.", "A hybrid can put a charge's structures and spins in another order than r²SCAN does, and tends to favour bonds between anions. So any other one that r²SCAN had relaxed was to be repeated too, if by r²SCAN's differences of energy it would come within 0.2 eV of being stable in HSE06, or within 0.8 eV where it has more such bonds than r²SCAN's choice. That added one run, at a charge of −1, but that changes none of the stable states.", "The level (+4/+3) lies 0.88 eV above the valence-band top and 3.80 eV below the conduction-band bottom. (+3/+2) lies 1.17 eV above the valence-band top and 3.52 eV below the conduction-band bottom. (+2/+1) lies 2.07 eV above the valence-band top and 2.62 eV below the conduction-band bottom. (+1/−1) isn't settled, and came out 2.13 eV above the valence-band top and 2.56 eV below the conduction-band bottom. It takes more than one electron at once (negative U), and there the charge 0 lies 0.64 eV higher.", "At a charge of −4, its 4 nearest N (at first 1.76 Å away) move about 0.3 Å outwards. At a charge of −3, with one unpaired electron and 70% of the atoms' spin on one N, its 4 nearest N (at first 1.76 Å away) move about 0.3 Å outwards. At a charge of −2, with two unpaired electrons and 68% of the atoms' spin on two N, its 4 nearest N (at first 1.76 Å away) move about 0.3 Å outwards. At a charge of −1, with three unpaired electrons and 83% of the atoms' spin on four N, its 4 nearest N (at first 1.76 Å away) move about 0.3 Å outwards. At a charge of +1, with one unpaired electron and 52% of the atoms' spin on one N and two Al, one N atom nearby moves 1.9 Å, into the empty site, and then has 3 N at 1.51 to 1.54 Å.", "At a charge of +4, HSE06 leaves a force of 1.1 eV/Å, net of any in the perfect cell, on an atom, so that state might gain up to some tenths of an eV by relaxing.", "Each charge's spin was chosen at a k-point that splits degenerate levels, and in PBEsol unless another came close there, so a higher one may be the true one. At a charge of +1 it has in effect become N on Si's site beside a vacancy of N. No barrier to that change was calculated, so a plain vacancy may persist, with other levels. Only the nearest neighbours are listed, so longer bonds may be left out.", "HSE06 often makes so wide a gap too narrow, by a few tenths of an eV or, in the widest, by over 2 eV, so levels may lie further from one edge or both than is given, and one just inside the true gap may be missed.", "Separate calculations, on this crystal or similar ones, suggest that, at a charge of −3 or −4, the vacancy may have a lower structure than this search found, in which an atom of another element has left its own site for the empty one. So the values that this is estimated to change most aren't given, and others may be off by some tenths of an eV. The other values and notes are for the structures that were found, which may persist behind a barrier that wasn't calculated."]}, "run_times": {"this_property": ["Our DFT code, r²SCAN single point (8 atoms, 128 k-points): 5 s on 4 vCPUs (Intel Xeon 6975P-C).", "Our DFT code, HSE06 single point with band energies (8 atoms, 75 k-points, bands at 1 k-point): 6 s on 16 vCPUs (Intel Xeon Platinum 8488C).", "Our DFT code, r²SCAN single point with band energies (8 atoms, 245 k-points, bands at 4 k-points): 7 s on 4 vCPUs (Intel Xeon Platinum 8259CL).", "Our DFT code, r²SCAN DFPT Γ-point phonons, permittivity and Born charges with their ground state (8 atoms, 128 k-points, further k-points of its own for the field's response): 20 s on 4 vCPUs (Intel Xeon Platinum 8124M).", "pydefect, finite-size charge corrections, 66 runs: 1 to 5 s each on 4 vCPUs, summing to 2.5 min.", "Its runs, timed or not, include those on the perfect crystal, and the semilocal search for the defect's structures."]}}